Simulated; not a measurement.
{"reaction": "SiMe3(NiPr2) → SiHMe3 + iPrN=CMe2", "what": "β-Hydride elimination from NiPr2 in (diisopropylamino)trimethylsilane, in the gas", "ligands": {"Me": "methyl", "NiPr2": "diisopropylamido"}, "about": "Each species is calculated as one uncharged molecule in vacuum, in its lowest form found, whatever its form in a real solid, liquid or vapour. Molecules are chosen to fill series, and some have never been made.", "series": ["β-Hydride elimination from NiPr2 in MMe3(NiPr2), in the gas", "β-Hydride elimination from X in SiMe3X, in the gas", "β-Hydride elimination from NiPr2 in Si(NiPr2)Z3, in the gas"], "method": {"program": "The DFT code, in Gaussian basis sets, with all electrons and scalar relativity (X2C).", "structures": "Shapes, conformers and spins were searched with the learned potential OrbMol-v2. The lowest few of each spin were then relaxed in PBE0-D3(BJ), which also gave the harmonic vibrations. That used x2c-TZVPPall on C and H, and the energies' basis on other atoms.", "energies": "Single points on those structures, each with a search for lower electronic states, in x2c-TZVPPall (quadruple zeta from K on) with added diffuse functions, and with no counterpoise correction. Open shells are unrestricted, and so is a singlet where that lowers it. Each species has the spin that is lowest in ωB97M-V, which is the main method. ωB97M(2) is a double hybrid.", "CCSD(T)": "On restricted Hartree–Fock orbitals, in x2c-TZVPPall, plus MP2's change on going to x2c-QZVPPall with added diffuse functions. Hf to Hg instead have cc-pwCVTZ-PP and cc-pwCVQZ-PP, with core potentials. The valence is correlated, with any shells just under it, and the rest is frozen. It isn't extrapolated to a complete basis.", "thermal_terms": "An ideal gas at 1 bar, of rigid rotors with PBE0-D3(BJ)'s unscaled harmonic vibrations. The entropy of modes under about 100 cm⁻¹ is damped by Grimme's formula. Only one conformer counts, so entropies and free energies of floppy molecules are rough. All the methods share these terms, and the spin–orbit shift.", "charges_and_bond_orders": "Intrinsic charges and spin populations come from the DFT code's own form of intrinsic atomic orbitals, and bond orders are Wiberg–Mayer indices in similar orbitals.", "spin_orbit_coupling": "Only degenerate radicals' first-order lowering is counted, from their PBE0 orbitals, or for a free atom from the DFT code's built-in PBE atom."}, "check_against_measurements": "This kind of step is unchecked, as the check had no such case. On 16 measured enthalpies of reductive elimination (of H2, CH4, SiH4 or a halogen, mostly from groups 13 and 14), ωB97M-V is off by a mean of 11 kJ/mol (3.7%), and passes the marks that were set beforehand.", "check_of_the_search": "Of 139 random reactions that were searched again, with 2.5 times the effort and other random starts, 0 of 263 species and 2 of 32 saddles came out over 4 kJ/mol lower. The largest fall in a barrier was 41 kJ/mol (13%). The reaction enthalpies moved by a mean of 0.1 kJ/mol (0.04%). That leaves out 1 whose repeat hadn't ended.", "products_less_reactants": {"enthalpy_at_298_K_kJ_per_mol": {"ωB97M-V": 115.9, "PBE0-D3(BJ)": 116.2, "r²SCAN-D4": 106.2, "ωB97M(2)": 112.2, "CCSD(T)": 112.7}, "agreement": "The 5 values agree on its sign. They span 10 kJ/mol, or 9% of ωB97M-V's.", "its_parts_kJ_per_mol": {"ωB97M-V electronic energy": 132.5, "spin–orbit shift": 0.0, "PBE0-D3(BJ) zero-point energy": -19.1, "heating to 298 K": 2.5}, "PBE0-D3(BJ)_entropy_at_298_K_J_per_mol_K": 191, "ωB97M-V_Gibbs_energy_at_1_bar_kJ_per_mol": {"298 K": 59, "500 K": 20, "700 K": -18}, "D3(BJ)_dispersion's_part_of_PBE0's_value_kJ_per_mol": 30.1}, "barrier": {"path": "One step, in the reactant's spin, in which a hydrogen moves from the ligand's β carbon to the centre, through a four-membered ring. No other mechanism was searched, and one may be faster.", "search": "It's the lowest found in 24 tries with the learned potential OrbMol-v2, refined in PBE0-D3(BJ). Only the potential's own saddle, which lies close by, was followed downhill to both sides.", "check_against_measurements": "This reaction counts as unchecked, as the check had too few cases like it. A check on 9 measured activation energies (of β-hydride elimination from alkyls of B, Al and Ga, and of the decay of SiH4, Si2H6 and GeH4) missed its marks, as only 5 gave a saddle in PBE0. With ωB97M-V added for such saddles, 9 of the same cases give one, and ωB97M-V is off by a mean of 10 kJ/mol (6.3%), and most on Si2H6, whose saddle lies under its products. Its changes between like molecules are 83% off, and too few are clear for a verdict.", "from_the_separate_reactants_to_the_saddle_without_tunnelling": {"enthalpy_at_298_K_kJ_per_mol": {"ωB97M-V": 322.0, "PBE0-D3(BJ)": 313.8, "r²SCAN-D4": 303.2, "ωB97M(2)": 324.0, "CCSD(T)": 323.5}, "agreement": "The 5 values agree on its sign. They span 21 kJ/mol, or 6% of ωB97M-V's.", "its_parts_kJ_per_mol": {"ωB97M-V electronic energy": 339.0, "spin–orbit shift": 0.0, "PBE0-D3(BJ) zero-point energy": -15.6, "heating to 298 K": -1.4}, "PBE0-D3(BJ)_entropy_at_298_K_J_per_mol_K": -12, "ωB97M-V_Gibbs_energy_at_1_bar_kJ_per_mol": {"298 K": 326, "500 K": 327, "700 K": 329}, "D3(BJ)_dispersion's_part_of_PBE0's_value_kJ_per_mol": -0.9}, "saddle_in_PBE0-D3(BJ)": {"imaginary_wavenumber_cm⁻¹": 512, "breaking": [{"bond": "C–H", "length_Å": 2.004, "order": 0.12}, {"bond": "Si–N", "length_Å": 1.942, "order": 0.54}], "forming": [{"bond": "Si–H", "length_Å": 1.681, "order": 0.5}], "moving_hydrogen's_intrinsic_charge_e": -0.31, "centre's_intrinsic_charge_e": 1.11, "atoms_Å": "Si 0.000 0.000 0.000; C 1.672 -0.903 -0.205; H 2.024 -1.322 0.742; H 1.504 -1.756 -0.871; H 2.455 -0.276 -0.631; C -1.076 0.270 -1.539; H -0.425 0.139 -2.408; H -1.462 1.288 -1.586; H -1.907 -0.436 -1.610; C -0.882 -1.543 0.759; H -0.451 -1.851 1.717; H -1.961 -1.435 0.898; H -0.742 -2.377 0.064; C -2.968 1.369 1.002; C -1.841 1.421 2.020; C -2.069 0.461 3.180; N -0.512 1.198 1.441; C 0.356 2.181 1.376; C 1.817 1.947 1.578; C -0.037 3.620 1.483; H -3.918 1.573 1.497; H -2.825 2.111 0.216; H -3.035 0.390 0.529; H -1.836 2.424 2.453; H -2.112 -0.572 2.843; H -1.265 0.548 3.913; H -3.013 0.701 3.675; H 0.743 1.441 -0.445; H 2.093 0.905 1.459; H 2.419 2.565 0.915; H 2.037 2.245 2.615; H 0.053 3.966 2.517; H 0.662 4.209 0.889; H -1.049 3.810 1.134"}}, "rates": {"method": "Transition-state theory for this one path, with no tunnelling or recrossing. It's capped where the step or its reverse would outrun the collisions of hard spheres 5 Å across. It's the forward rate alone, in the high-pressure limit, so a small molecule at a reactor's pressure can be far slower, and a surface far faster. The rates aren't checked against measurements, and an error of 10 kJ/mol changes one 8-fold at 300 °C. The methods share their entropies, whose error can be tenfold too, and isn't in the spread.", "200 °C": {"log10_of_the_rate_per_s": {"ωB97M-V": -23.1, "PBE0-D3(BJ)": -22.2, "r²SCAN-D4": -21.0, "ωB97M(2)": -23.3, "CCSD(T)": -23.3}, "spread_across_methods_in_powers_of_ten": 2.3, "in_ωB97M-V": {"set_by": "the saddle", "ΔH_kJ_per_mol": 322, "log10_of_the_prefactor_of_exp(−ΔH/RT)_per_s": 12.4}}, "300 °C": {"log10_of_the_rate_per_s": {"ωB97M-V": -16.8, "PBE0-D3(BJ)": -16.1, "r²SCAN-D4": -15.1, "ωB97M(2)": -17.0, "CCSD(T)": -17.0}, "spread_across_methods_in_powers_of_ten": 1.9, "in_ωB97M-V": {"set_by": "the saddle", "ΔH_kJ_per_mol": 322, "log10_of_the_prefactor_of_exp(−ΔH/RT)_per_s": 12.5}}, "400 °C": {"log10_of_the_rate_per_s": {"ωB97M-V": -12.4, "PBE0-D3(BJ)": -11.7, "r²SCAN-D4": -10.9, "ωB97M(2)": -12.5, "CCSD(T)": -12.5}, "spread_across_methods_in_powers_of_ten": 1.6, "in_ωB97M-V": {"set_by": "the saddle", "ΔH_kJ_per_mol": 322, "log10_of_the_prefactor_of_exp(−ΔH/RT)_per_s": 12.6}}}, "species": [{"species": "SiMe3(NiPr2)", "name": "(diisopropylamino)trimethylsilane", "formula": "C9H23NSi", "spin": "singlet", "starts_relaxed": {"by the learned potential": 32, "by DFT, until clearly higher": 1}, "in_PBE0-D3(BJ)": {"bonds_to_the_centre": [{"ligand": "Me", "count": 3, "distances_Å": {"Si–C": 1.877}, "bond_order": 0.88, "relaxed_force_constant_N_per_m": 278, "ligand's_intrinsic_charge_e": -0.3}, {"ligand": "NiPr2", "count": 1, "distances_Å": {"Si–N": 1.735}, "bond_order": 0.86, "relaxed_force_constant_N_per_m": 390, "ligand's_intrinsic_charge_e": -0.34}], "angles_degrees": {"C–Si–C": [107, 108], "C–Si–N": [109, 112, 113]}, "centre's_charge_e": {"intrinsic": 1.26, "Bader": 2.93}, "dipole_moment_D": 0.45, "highest_filled_level_eV": -5.91, "orbital_gap_eV": 5.67, "zero_point_energy_kJ_per_mol": 805.3, "entropy_at_298_K_J_per_mol_K": 527, "strongest_harmonic_infrared_bands_[cm⁻¹,km/mol]": [[850, 189], [1227, 184], [1270, 96], [3122, 159], [3129, 97]], "atoms_Å": "Si 0.000 0.000 0.000; C 1.757 -0.579 -0.316; H 2.273 -0.811 0.618; H 1.727 -1.492 -0.917; H 2.358 0.147 -0.867; C -0.708 0.580 -1.642; H -0.153 1.441 -2.024; H -1.754 0.878 -1.543; H -0.653 -0.210 -2.396; C -0.981 -1.496 0.560; H -0.543 -1.951 1.451; H -2.030 -1.281 0.767; H -0.953 -2.239 -0.241; C -2.408 1.761 1.395; C -1.073 1.577 2.108; C -1.191 0.591 3.264; N 0.025 1.252 1.201; C 1.071 2.268 1.093; C 1.838 2.444 2.398; C 0.563 3.607 0.563; H -3.184 2.073 2.098; H -2.328 2.518 0.613; H -2.743 0.832 0.930; H -0.829 2.545 2.555; H -1.496 -0.396 2.917; H -0.233 0.488 3.775; H -1.935 0.934 3.988; H 1.789 1.893 0.358; H 2.251 1.490 2.729; H 2.659 3.153 2.271; H 1.195 2.829 3.194; H -0.143 4.073 1.254; H 1.392 4.305 0.425; H 0.060 3.477 -0.396"}}, {"species": "SiHMe3", "name": "trimethylsilane", "formula": "C3H10Si", "spin": "singlet", "starts_relaxed": {"by the learned potential": 16, "by DFT, until clearly higher": 1}, "in_PBE0-D3(BJ)": {"bonds_to_the_centre": [{"ligand": "H", "count": 1, "distances_Å": {"Si–H": 1.493}, "bond_order": 0.92, "relaxed_force_constant_N_per_m": 271, "ligand's_intrinsic_charge_e": -0.16}, {"ligand": "Me", "count": 3, "distances_Å": {"Si–C": 1.873}, "bond_order": 0.91, "relaxed_force_constant_N_per_m": 285, "ligand's_intrinsic_charge_e": -0.29}], "angles_degrees": {"C–Si–C": [110], "C–Si–H": [109]}, "centre's_charge_e": {"intrinsic": 1.03, "Bader": 2.81}, "dipole_moment_D": 0.59, "highest_filled_level_eV": -8.54, "orbital_gap_eV": 8.36, "zero_point_energy_kJ_per_mol": 311.5, "entropy_at_298_K_J_per_mol_K": 331, "strongest_harmonic_infrared_bands_[cm⁻¹,km/mol]": [[868, 61], [911, 317], [1273, 77], [2176, 158], [3130, 58]], "atoms_Å": "Si 0.000 0.000 0.000; H -1.474 -0.203 0.126; C 0.868 -1.176 1.171; H 0.572 -0.993 2.206; H 1.953 -1.056 1.107; H 0.632 -2.216 0.934; C 0.400 1.775 0.447; H 0.096 2.003 1.471; H -0.112 2.474 -0.218; H 1.474 1.962 0.366; C 0.504 -0.354 -1.769; H -0.006 0.313 -2.466; H 1.581 -0.216 -1.899; H 0.263 -1.381 -2.051"}}, {"species": "iPrN=CMe2", "name": "N-isopropyl-2-propanimine", "formula": "C6H13N", "smiles": "CC(C)=NC(C)C", "spin": "singlet"}], "run_times": ["search over shapes, conformers and spins, with the learned potential OrbMol-v2, 3 runs (14 to 34 atoms): 21 to 277 s each on 4 vCPUs (AMD EPYC).", "PBE0-D3(BJ) relaxations and vibrations, in the DFT code (34 atoms): 167 s on 16 vCPUs (AMD EPYC).", "single points in four functionals, with PBE0's charges and bond orders, in the DFT code, 2 runs (34 atoms): 149 to 172 s each on 16 vCPUs (AMD EPYC).", "PBE0-D3(BJ) relaxations and vibrations, in the DFT code (14 atoms): 23 s on 4 vCPUs (AMD EPYC).", "single points in four functionals, with PBE0's charges and bond orders, in the DFT code (14 atoms): 48 s on 4 vCPUs (AMD EPYC).", "PBE0-D3(BJ) relaxations and vibrations, in the DFT code (20 atoms): 37 s on 8 vCPUs (AMD EPYC).", "single points in four functionals, with PBE0's charges and bond orders, in the DFT code (20 atoms): 65 s on 8 vCPUs (AMD EPYC).", "CCSD(T) in a triple-zeta basis, and MP2 in a quadruple-zeta one, in the DFT code, 2 runs (34 atoms): 62 to 63 s each on one H200.", "CCSD(T) in a triple-zeta basis, and MP2 in a quadruple-zeta one, in the DFT code, 2 runs (14 to 20 atoms): 14 to 142 s each on 16 vCPUs (AMD EPYC).", "search for the saddle point, with the learned potential OrbMol-v2 (34 atoms): 786 s on 4 vCPUs (AMD EPYC).", "PBE0-D3(BJ) saddle search and vibrations, in the DFT code (34 atoms): 257 s on 16 vCPUs (Intel Xeon)."]}